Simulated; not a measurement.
{"material": "amorphous Si₆₂N₃₈ at 2.332 g/cm³", "nominal_atomic_percent": {"N": 38.0, "Si": 62.0}, "how_its_cells_were_made": "Learned potentials (NEPs) cooled 6 melts of about 100 atoms (starting temperature 3200 to 3700 K) at 5.7 to 23 K/ps, at the stated density. Of several coolings of each, the amorphous one of lowest energy was annealed by the learned potential PET-MAD. The amorphous ones were 6 from NEP89. VASP, in r²SCAN+rVV10 without spin, then relaxed each glass's atoms at 0 K. Springs hindered gas molecules from forming while it was hot. The density is an input. So fast a quench leaves far more dangling bonds than a real film has, and the composition may really crystallise or unmix.", "cell": "Number 2 of 6. One cell's values scatter about the glass's.", "atoms_in_the_cell": {"N": 38, "Si": 62}, "structure": {"method": "A learned potential's quench, last relaxed in r²SCAN+rVV10 by our DFT code.", "cubic_cell_side_angstrom": 11.742, "positions_angstrom": {"N": [[5.36, 3.0, 9.17], [10.32, 2.01, 8.49], [6.81, 9.21, 0.59], [6.07, 6.54, 0.33], [5.93, 10.99, 6.04], [3.19, 0.12, 6.21], [5.58, 1.86, 6.68], [7.65, 7.45, 2.49], [2.36, 5.48, 6.45], [4.43, 6.82, 5.02], [11.39, 4.48, 7.01], [10.48, 10.93, 8.25], [1.04, 0.82, 7.93], [10.35, 6.82, 2.72], [7.8, 3.32, 7.76], [3.0, 2.76, 7.28], [8.25, 6.14, 7.72], [5.31, 0.17, 8.89], [0.96, 3.37, 9.18], [9.43, 8.86, 0.94], [3.69, 9.6, 4.5], [9.02, 7.65, 5.16], [7.2, 4.92, 10.05], [6.98, 6.1, 5.23], [7.94, 0.31, 7.88], [2.92, 1.45, 9.85], [8.35, 9.09, 7.68], [5.84, 7.56, 7.43], [9.65, 5.19, 5.11], [5.07, 4.74, 7.02], [4.82, 8.18, 2.36], [0.18, 6.68, 5.11], [0.24, 0.4, 10.47], [8.92, 6.17, 0.16], [9.91, 4.54, 9.48], [7.34, 7.72, 9.93], [8.62, 10.14, 10.25], [6.4, 8.76, 4.54]], "Si": [[6.23, 7.82, 1.46], [5.57, 6.27, 6.24], [0.19, 1.01, 4.8], [11.64, 2.4, 1.97], [9.67, 1.74, 5.24], [7.43, 7.66, 8.21], [11.11, 3.63, 8.55], [7.09, 9.34, 10.61], [5.18, 10.28, 9.55], [3.33, 8.68, 1.45], [2.01, 2.1, 8.53], [3.09, 5.69, 4.83], [4.7, 1.52, 9.9], [9.17, 7.24, 1.55], [7.46, 7.46, 4.22], [2.31, 4.28, 0.39], [0.66, 5.93, 6.66], [5.78, 3.95, 10.56], [4.61, 5.89, 11.36], [4.59, 8.83, 7.76], [7.43, 6.34, 11.0], [2.62, 6.65, 0.59], [8.12, 9.79, 1.61], [10.06, 9.41, 11.13], [3.14, 9.98, 10.84], [8.86, 1.81, 7.49], [4.21, 10.43, 5.97], [3.61, 2.74, 1.69], [0.78, 3.14, 4.03], [11.33, 0.6, 8.82], [8.01, 11.66, 2.95], [5.59, 2.14, 0.36], [10.35, 6.61, 4.41], [1.99, 0.41, 10.93], [2.15, 4.6, 9.71], [9.05, 9.29, 6.04], [0.23, 6.46, 1.9], [10.73, 3.83, 5.47], [10.3, 5.53, 10.91], [8.78, 10.6, 8.56], [11.13, 11.36, 0.05], [0.38, 7.96, 8.0], [7.16, 10.33, 4.94], [10.36, 0.36, 2.14], [8.32, 4.67, 8.76], [3.33, 4.48, 7.54], [11.28, 9.94, 6.96], [2.54, 8.54, 8.92], [1.4, 7.0, 3.84], [4.78, 8.3, 4.11], [11.7, 4.43, 0.77], [3.87, 1.82, 6.1], [11.23, 7.55, 10.15], [0.88, 11.34, 2.94], [1.39, 11.74, 6.46], [3.22, 3.33, 4.07], [2.2, 9.33, 3.48], [1.72, 6.85, 10.25], [8.48, 6.0, 6.03], [6.22, 0.37, 7.38], [1.87, 1.15, 1.45], [6.0, 3.29, 7.59]]}}, "density": {"method": "It's an input.", "g_per_cm3": 2.33}, "pressure": {"method": "The static pressure at that density, in r²SCAN+rVV10 by our DFT code.", "known_error": "It was within 1.5 GPa of VASP's in 19 films. It depends on the quench, and isn't a prediction of a deposited film's stress.", "gpa": -6.0}, "thermal_conductivity": {"method": "Calculated by the harmonic theory of Allen and Feldman, in r²SCAN+rVV10 without spin, by our plane-wave PAW DFT code. That relaxed the cell's atoms again at its volume, to 0.003 eV/Å, and found its force constants by perturbation theory, at 500 eV and the k-point (¼, ¼, ¼). They were interpolated to 4×4×4 wavevectors. The long-ranged forces of the Born charges are left out in this cell, where the filled and empty levels at that k-point, which may be a defect's, lie within 0.5 eV, and the levels there are smeared by 0.05 eV. A mode's diffusivity sums its couplings to the others by the heat flux, and we gave that sum's delta function a Gaussian's standard deviation of 1.4 meV, which is four spacings of the lower half of the modes. The modes have Bose–Einstein statistics, and the structure is frozen at every temperature. Anharmonicity, the long free paths of sound waves, any electrons' heat and a film's interfaces are left out.", "known_error": "It failed its check, and can read far too low. For 17 films of silicon nitride, silicon and carbon at room temperature, it gave a median 0.7 of the measured value, and 0.4 to 1.0 for eight in ten. It told them apart no better than one constant does. Hydrogenated silicon came out at a third of the measured value, and a bulk diamond-like carbon at under a tenth. Three carbon films read 0.8 to 1.5 at room temperature, and 0.4 to 0.9 at 100 K.", "cautions": ["Some of these results are doubtful; see the notes after them."], "at_300_k_w_per_m_k": 0.847, "along_x_y_and_z_at_300_k_w_per_m_k": [0.905, 0.837, 0.8], "by_temperature_w_per_m_k": {"100 K": 0.394, "150 K": 0.581, "200 K": 0.706, "250 K": 0.79, "300 K": 0.847, "400 K": 0.917, "500 K": 0.956, "600 K": 0.98}, "notes_on_the_results": {"cautions": ["In this cell, halving or doubling the Gaussian changes the value at 100 K by 13%."]}}, "notes_on_the_results": {"remarks": ["The cells that count have small voids, as 3% of their volume lies over 2.5 Å from any atom."]}, "run_times": ["r²SCAN+rVV10 relaxation, perturbation theory and Allen–Feldman sums in our DFT code (100 atoms): 559 s on 16 vCPUs (AMD EPYC)."]}